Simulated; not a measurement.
{"formula": "TaS3", "space_group": "P2_1/m", "property": "Seebeck coefficient against doping and temperature", "of": {"carriers": "holes"}, "method": {"name": "Boltzmann equation at a constant relaxation time, on r²SCAN's bands with spin–orbit coupling and without rVV10", "program": "The DFT code and BoltzTraP2 26.3.1", "known_error": "In our tests on 18 doped crystals with gaps under 1 eV in r²SCAN, it missed 76 measured coefficients by 24 μV/K in the median, and nine in ten by under 100. Our checks add no k-points between the lines that a note describes, so a value can occasionally be off by several times what they show, above all where many bands cross near an edge, as in a supercell."}, "notes": ["Each mass is that of one parabolic band with as many holes and the same conductivity or Seebeck coefficient. Those are of the holes alone, and count the undoped crystal's own among them.", "The values without an axis are for grains of all orientations side by side. In so low a symmetry the axes are the conductivity's principal ones, which are found anew at each doping and temperature.", "While one sign of carrier conducts, the coefficient depends on how the relaxation time changes with energy, and not on its length. The second set of values has scattering in proportion to the density of states, which in doped crystals missed measurements by more, nearly always falling short, and sometimes had the wrong sign.", "The highest power factor is sought among the dopings of 10¹⁷ to 10²¹ per cm³ that give the coefficient the carriers' own sign, and leave the Fermi level within 0.5 eV of the gap.", "Doping only moves the Fermi level in the static crystal's bands, which is crude at 10²¹ per cm³. Phonon drag and polarons are left out, and whether the crystal can be so doped or so heated isn't calculated.", "The remaining notes are on the crystal's structure and ground state.", "A crystal with this formula and space group has been made, but this one began from another, predicted structure, and needn't have the same arrangement of atoms."], "caution": "Some of these results are doubtful; see the notes after them.", "values": {"net_doping_per_cm3": [1e+18, 1e+19, 1e+20, 1e+21], "seebeck_coefficient_microvolt_per_K": {"300 K": [98, 360, 222, 67], "600 K": [-2, 37, 220, 108], "900 K": [-13, -3, 88, 131]}, "seebeck_coefficient_with_scattering_by_density_of_states_microvolt_per_K": {"300 K": [-222, 155, 175, 34], "600 K": [-160, -152, 24, 78], "900 K": [-136, -135, -105, 80]}, "seebeck_coefficient_by_axis_microvolt_per_K": {"best conducting": {"300 K": [-40, 398, 224, 72], "600 K": [-95, -62, 275, 110], "900 K": [-91, -83, 6, 131]}, "second": {"300 K": [355, 330, 229, 65], "600 K": [172, 233, 179, 115], "900 K": [126, 149, 232, 142]}, "third": {"300 K": [-86, 283, 202, 39], "600 K": [-58, -80, 105, 71], "900 K": [-30, -45, -59, 82]}}, "conductivity_over_relaxation_time_1e18_per_ohm_m_s": {"300 K": [0.15, 0.33, 2.9, 22], "600 K": [1.7, 1.7, 2.8, 19], "900 K": [4.3, 4.3, 4.5, 16]}, "conductivity_over_relaxation_time_by_axis_1e18_per_ohm_m_s": {"best conducting": {"300 K": [0.18, 0.53, 4.8, 38], "600 K": [2.3, 2.2, 4.4, 33], "900 K": [6.5, 6.4, 5.8, 28]}, "second": {"300 K": [0.17, 0.31, 2.6, 21], "600 K": [1.6, 1.7, 2.9, 19], "900 K": [4.0, 4.0, 5.5, 17]}, "third": {"300 K": [0.094, 0.14, 1.1, 6.4], "600 K": [1.1, 1.0, 1.1, 5.0], "900 K": [2.5, 2.5, 2.2, 4.1]}}, "undoped_seebeck_coefficient_microvolt_per_K": {"300 K": 11, "600 K": -6, "900 K": -14}, "undoped_seebeck_coefficient_with_scattering_by_density_of_states_microvolt_per_K": {"300 K": -253, "600 K": -161, "900 K": -136}, "undoped_seebeck_coefficient_by_axis_microvolt_per_K": {"best conducting": {"300 K": -120, "600 K": -99, "900 K": -92}, "second": {"300 K": 277, "600 K": 162, "900 K": 124}, "third": {"300 K": -123, "600 K": -53, "900 K": -28}}, "undoped_conductivity_over_relaxation_time_1e18_per_ohm_m_s": {"300 K": 0.15, "600 K": 1.7, "900 K": 4.3}, "undoped_conductivity_over_relaxation_time_by_axis_1e18_per_ohm_m_s": {"best conducting": {"300 K": 0.2, "600 K": 2.4, "900 K": 6.5}, "second": {"300 K": 0.15, "600 K": 1.6, "900 K": 4.0}, "third": {"300 K": 0.1, "600 K": 1.1, "900 K": 2.5}}, "undoped_carriers_of_each_sign_per_cm3": {"300 K": 2.2e+18, "600 K": 2.9e+19, "900 K": 8.6e+19}, "fermi_level_below_the_valence_band_top_eV": {"300 K": [-0.1, -0.06, 0.0, 0.12], "600 K": [-0.13, -0.12, -0.05, 0.1], "900 K": [-0.15, -0.15, -0.11, 0.07]}, "conductivity_mass_in_electron_masses": {"300 K": [0.95, 0.96, 0.99, 1.3], "600 K": [1.2, 1.2, 1.2, 1.5], "900 K": [1.5, 1.5, 1.5, 1.8]}, "seebeck_mass_in_electron_masses": {"300 K": [2.5, 2.5, 2.5, 2.3], "600 K": [2.3, 2.3, 2.3, 2.0], "900 K": [2.0, 2.0, 2.0, 1.8]}, "highest_power_factor_over_relaxation_time_1e10_W_per_m_K2_s": {"300 K": 16, "600 K": 27, "900 K": 29}, "doping_at_that_power_factor_per_cm3": {"300 K": 2e+20, "600 K": 5e+20, "900 K": 8e+20}, "seebeck_coefficient_at_that_power_factor_microvolt_per_K": {"300 K": 161, "600 K": 162, "900 K": 145}, "gap_of_these_bands_eV": 0.16}, "structure": {"cell": {"a": 9.404, "b": 3.386, "c": 9.869, "beta": 107.43}, "sites": [["Ta", "2e", 0.0529, 0.25, 0.3294], ["Ta", "2e", 0.37, 0.25, 0.8078], ["S", "2e", 0.1157, 0.25, 0.6028], ["S", "2e", 0.4307, 0.25, 0.0896], ["S", "2e", 0.5901, 0.25, 0.3679], ["S", "2e", 0.7387, 0.25, 0.6007], ["S", "2e", 0.7983, 0.25, 0.1297], ["S", "2e", 0.9188, 0.25, 0.8396]], "relaxed_in": "r²SCAN+rVV10", "starting_structure": "a guess, made by putting other elements into another crystal's structure, and relaxing or resizing it with learned potentials"}, "ground_state": {"method": "r²SCAN+rVV10", "program": "dft", "energy_above_hull_meV_per_atom": 8, "magnetic_order": "none"}, "notes_on_the_results": {"notes": ["The undoped crystal's own electrons and holes change the coefficient by 10 μV/K or more up to 10¹⁹ per cm³ at 300 K, up to 10²⁰ at 600 K and up to 10²⁰ at 900 K, and the second set's often at heavier doping and lower temperature too. Those values, of which some even have their sign reversed, hang on the gap, and on giving electrons and holes the same relaxation time. r²SCAN usually makes a gap too narrow. HSE06 gives these bands a gap of 0.49 eV.", "The bands have a gap of 0.16 eV, against a gap of 0.15 eV without spin–orbit coupling.", "Within 0.3 eV of their top, the valence bands have maxima at a point near k = (0.35, 0.16, −0.15) (4 valleys) and at a point near k = (0.23, 0, −0.1) (2 valleys, 0.27 eV lower). Here k is in the reciprocal axes of the conventional cell. Valleys with a barrier of under 15 meV between them count as one. Where two bands cross, the interpolation can make the crossing look like a valley.", "The sums count the calculated bands' states within 1.2 eV of the band edges, with BoltzTraP2's limit on the Fermi function's argument (fd._FD_XMAX) set to 60. For the second set, our script finds the mean squared velocity at each energy in bins of 0.005 meV, on up to eight randomly shifted k-meshes.", "BoltzTraP2 interpolated the bands from 2,311 k-points that symmetry leaves distinct, and misses further points near the edges by about 1 meV. The crystal's lattice planes lie up to 9.4 Å apart, so each k-point near a band edge was put on a line of 16 across the zone, at right angles to those planes. As a check, the sums were repeated with lines of half as many, and with a Fourier series that is smoother from one line to the next, and on a coarser mesh of the interpolated bands, each time with other random shifts. That changes the given tables of Seebeck coefficients and conductivities by 2% or less, with a coefficient's size taken as at least 86 μV/K and at most 500.", "The undoped values hang on the gap, and the coefficient above all on the assumption that electrons and holes have the same relaxation time. At 300 K the two sets disagree even in its sign, so the bands alone don't settle it.", "The remaining notes are on the crystal's structure and ground state.", "The crystal lies 8 meV per atom above another structure of this formula, a measured one (COD 4514335) in space group P2_1/m too but with its atoms arranged differently.", "In r²SCAN+rVV10, a gap as narrow as this crystal's is often half the real one, or less."]}, "run_times": {"this_property": ["r²SCAN single point (16 atoms, 36 k-points): 9 s on 4 vCPUs (AMD EPYC).", "r²SCAN single point (16 atoms, 140 k-points): 8 s on 16 vCPUs (AMD EPYC).", "r²SCAN single point with band energies, 3 runs (16 atoms, 84 k-points): from 7 s (bands at 17 k-points) to 15 s (bands at 150 k-points) on 16 vCPUs (AMD EPYC), summing to 30 s.", "r²SCAN+SOC single point with band energies, 3 runs (16 atoms, 60 k-points): from 12 s (bands at 44 k-points) to 77 s (bands at 157 k-points) on 16 vCPUs, summing to 2.3 min.", "r²SCAN+SOC single point with band energies, 8 runs (16 atoms, 60 k-points): from 58 s (bands at 237 k-points) to 4.7 min (bands at 236 k-points) on 16 vCPUs (Intel Xeon), summing to 20 min.", "BoltzTraP2, band interpolation and Boltzmann transport, 4 runs (16 atoms, 10 bands): from 13 s (1,161 irreducible k-points) to 42 s (2,311 irreducible k-points) on 4 vCPUs (AMD EPYC), summing to 1.8 min.", "BoltzTraP2, band interpolation and search for valleys (16 atoms, 10 bands, 426 irreducible k-points): 4 s on 4 vCPUs (AMD EPYC).", "Together these used 6.1 vCPU-hours."]}}